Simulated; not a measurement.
{"formula": "HgGeS3", "space_group": "P-1", "property": "spin–orbit splittings at the band edges", "method": {"name": "r²SCAN with spin–orbit coupling", "program": "dft", "known_error": "In our tests on 11 semiconductors with no atom heavier than tellurium, r²SCAN's split-off energies were typically 5% under the measured ones (in Carrier and Wei, arXiv:cond-mat/0403409), while its gaps are usually too narrow, and its spin splittings have had only one test against measurement (Sakano et al., arXiv:1205.3005)."}, "notes": ["The bands, and so the gap, were made self-consistent with spin–orbit coupling, with no atom moved.", "The crystal has an inversion, which with time reversal keeps every level twofold, so no band's spins are split.", "Coordinates of k are in the reciprocal axes of the conventional cell.", "The remaining notes are on the crystal's structure and ground state.", "The gap in r²SCAN+rVV10 is typically 20 to 30% too narrow, by our tests."], "caution": "The crystal's structure or ground state is in some doubt; see the notes after the results.", "values": {"r²SCAN_gap_without_the_coupling_eV": 2.14, "r²SCAN_gap_with_the_coupling_eV": 2.14, "valence_top_at": "near k = (0.6, 0.25, −0.04)", "conduction_bottom_at": "near k = (−0.31, 0.31, 0.1)", "valence_spin_splitting_meV": 0, "valence_spin_splitting_coefficient_α_eV_Å": 0, "conduction_spin_splitting_meV": 0, "conduction_spin_splitting_coefficient_α_eV_Å": 0}, "structure": {"cell": {"a": 6.541, "b": 6.245, "c": 7.112, "alpha": 88.25, "beta": 91.54, "gamma": 55.14}, "sites": [["Hg", "2i", 0.3002, -0.1598, 0.165], ["Ge", "2i", 0.1013, 0.3288, 0.6798], ["S", "2i", 0.1117, 0.9733, 0.742], ["S", "2i", 0.2794, 0.3103, 0.4079], ["S", "2i", 0.2836, 0.3798, 0.9245]], "relaxed_in": "r²SCAN+rVV10", "starting_structure": "a calculated one from the Alexandria database"}, "ground_state": {"method": "r²SCAN+rVV10", "program": "dft", "energy_above_hull_meV_per_atom": 15, "magnetic_order": "none"}, "notes_on_the_results": {"notes": ["Without the coupling, neither edge is a threefold level that lies clear of the other bands, so no split-off energy is given.", "The remaining notes are on the crystal's structure and ground state.", "The crystal's relaxation moved far from the starting structure."]}, "run_times": {"this_property": ["r²SCAN single point (10 atoms, 48 k-points): 15 s on 4 vCPUs (Intel Xeon).", "r²SCAN single point (10 atoms, 180 k-points): 9 s on 16 vCPUs (Intel Xeon).", "r²SCAN single point with band energies (10 atoms, 48 k-points, bands at 176 k-points): 14 s on 16 vCPUs (Intel Xeon).", "r²SCAN single point with band energies, 2 runs (10 atoms, 48 k-points): 16 s (bands at 39 k-points) and 18 s (bands at 45 k-points) on 4 vCPUs (Intel Xeon).", "r²SCAN+SOC single point with band energies (10 atoms, 48 k-points, with a search for the band edges over many further k-points): 13 s on 16 vCPUs (Intel Xeon).", "Together these used 13 vCPU-minutes."]}}